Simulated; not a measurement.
{"material": "amorphous Si₄₁B₃₄Ca₂₅ oxide", "nominal_atomic_percent": {"B": 13.18, "Ca": 9.69, "O": 61.24, "Si": 15.89}, "how_its_cells_were_made": "The learned potential PET-MAD-S 1.6 cooled 6 melts of about 101 atoms (starting temperature 3900 to 4300 K) at 110 to 120 K/ps, with its pressure corrected to DFT's, to 45% of their starting temperature, and then to 300 K in a few ps. VASP, in r²SCAN+rVV10 without spin, then relaxed each glass's atoms and volume at 0 K. Springs kept the hot anions from pairing. So fast a quench leaves more disorder than a real glass has, and the composition may really crystallise or unmix.", "caution": "Some of these results are doubtful; see the notes after them.", "cells": 6, "density": {"method": "The volume that VASP's r²SCAN+rVV10 gave after the learned potential's quench.", "known_error": "It was 4% from the measured density (root mean square) in 45 oxide glasses and dense films.", "g_per_cm3": 2.47}, "thermal_conductivity": {"method": "Calculated by the harmonic theory of Allen and Feldman, in r²SCAN+rVV10 without spin, by our plane-wave PAW DFT code. That relaxed each cell's atoms again at its volume, to 0.003 eV/Å, and found its force constants by perturbation theory, at 500 eV and Γ. They were interpolated to 4×4×4 wavevectors, with the long-ranged forces of the Born charges. A mode's diffusivity sums its couplings to the others by the heat flux, and we gave that sum's delta function a Gaussian's standard deviation of 1.4 to 1.5 meV, which is four spacings of the lower half of the modes. The modes have Bose–Einstein statistics, and the structure is frozen at every temperature. Anharmonicity, the long free paths of sound waves, any electrons' heat and a film's interfaces are left out.", "known_error": "It usually reads low, and it failed its check on films. For about 55 bulk oxide glasses at room temperature, it gave a median 0.8 of the measured value, and 0.65 to 1.1 for eight in ten. About a quarter of those were measured as diffusivities, which we multiplied by our own heat capacities. For 19 oxide and nitride films the median was 0.8 too, but that range was 0.5 to 1.6, and it predicted the changes between one laboratory's films no better than assuming none. In–Zn and In–Ga–Zn oxides read 0.45 to 0.75, and no oxide of Hf or Zr could be checked. Other temperatures are nearly unchecked, and the cold values can be much lower still, as Si₃N₄'s was at 100 K.", "numerical_tests": "In tests on three to fourteen oxide cells each, other k-points, a higher cutoff or HSE06 moved the value at 300 K by under 2%. Twice the atoms moved Al₂O₃'s by 2%, and SiO₂'s by −1 ± 8%. VASP's force constants, with our own sum, agreed within 3% in two cells.", "cautions": ["Some of these results are doubtful; see the notes after them."], "at_300_k_w_per_m_k": 0.708, "its_standard_error_over_the_cells": 0.01, "by_cell_at_300_k_w_per_m_k": {"1": 0.728, "2": 0.73, "3": 0.739, "4": 0.697, "5": 0.676, "6": 0.681}, "thermal_diffusivity_at_300_k_mm2_per_s": 0.37, "by_temperature_w_per_m_k": {"100 K": 0.391, "150 K": 0.519, "200 K": 0.603, "250 K": 0.663, "300 K": 0.708, "400 K": 0.771, "500 K": 0.81, "600 K": 0.837}, "notes_on_the_results": {"cautions": ["In cell 6, some interpolated modes away from Γ are imaginary, and are left out."]}}, "minimum_thermal_conductivity": {"method": "Cahill and Pohl's formula, for comparison, with the speeds of sound from Voigt's averages of VASP's r²SCAN+rVV10 elastic constants. For those a learned potential proposed how the ions follow a strain.", "known_error": "For about 75 oxides and nitrides, the value at 300 K was a median 1.0 times the measured one, and 0.7 to 1.6 for eight in ten. Such cells' Young's moduli average about a fifth under the measured ones, so the speeds are probably a tenth low.", "longitudinal_and_transverse_speeds_km_per_s": [5.23, 2.95], "at_300_k_w_per_m_k": 0.99, "at_high_temperature_w_per_m_k": 1.1}, "thermodynamics": {"method": "Our harmonic sums over the same r²SCAN+rVV10 modes of our DFT code, at constant volume.", "known_error": "They weren't checked against measurements. They leave out anharmonicity, expansion, the glass transition and the configurational entropy.", "heat_capacity_j_per_g_k": {"100 K": 0.307, "150 K": 0.46, "200 K": 0.585, "250 K": 0.688, "300 K": 0.774, "400 K": 0.906, "500 K": 0.998, "600 K": 1.06}, "vibrational_entropy_at_300_k_j_per_k_and_mole_of_atoms": 15.5, "zero_point_energy_mev_per_atom": 103.0}, "vibrations": {"method": "Our sums over the same harmonic r²SCAN+rVV10 modes and Allen–Feldman diffusivities of our DFT code, with the cells pooled. A participation ratio is 1 where all atoms share a mode's energy equally.", "known_error": "They weren't checked against measurements. In four cells of various glasses, VASP's wavenumbers agreed within about 5 cm⁻¹ (root mean square). So small a cell describes the lowest band poorly, and overstates a localised mode's participation ratio.", "columns": ["per cent of the modes", "their mean diffusivity in mm²/s", "per cent of the conductivity at 300 K", "their mean participation ratio at Γ", "per cent of the infrared intensity at Γ, by the Born charges of every cell"], "by_wavenumber_per_cm": {"0 to 100": [7.2, 0.713, 22.7, 0.39, 0.4], "100 to 200": [14.2, 0.504, 30.6, 0.38, 1.8], "200 to 300": [13.0, 0.379, 19.4, 0.37, 3.6], "300 to 400": [10.8, 0.289, 11.1, 0.39, 4.3], "400 to 500": [9.4, 0.262, 7.5, 0.37, 5.7], "500 to 600": [7.2, 0.152, 2.9, 0.26, 4.7], "600 to 700": [6.1, 0.135, 1.7, 0.2, 3.5], "700 to 800": [5.5, 0.173, 1.6, 0.25, 4.4], "800 to 900": [3.8, 0.09, 0.4, 0.17, 5.6], "900 to 1000": [4.9, 0.11, 0.5, 0.13, 11.3], "1000 to 1100": [6.2, 0.172, 0.8, 0.16, 18.0], "1100 to 1200": [4.5, 0.161, 0.4, 0.13, 10.8], "1200 to 1300": [2.2, 0.139, 0.1, 0.07, 6.3], "1300 to 1400": [1.8, 0.075, 0.0, 0.05, 6.4], "1400 to 1500": [2.2, 0.152, 0.1, 0.05, 9.3], "1500 to 1600": [0.6, 0.08, 0.0, 0.03, 2.2], "1900 to 2000": [0.2, 0.045, 0.0, 0.03, 1.1], "2000 to 2100": [0.2, 0.017, 0.0, 0.02, 0.4]}}, "dielectric_response": {"method": "Perturbation theory in r²SCAN+rVV10 by our DFT code, on a shifted 2×2×2 mesh, with the ions' part from the harmonic modes at Γ. One soft mode can dominate that part in a cell, so these are medians over every cell.", "known_error": "These weren't themselves checked against measurements. In 356 oxide cells both constants were a median 2% above those of a method in VASP, whose static constant erred by about 25% against measured oxides. That one was 1.6 to 1.8 times too high for five of nine films with much La or Zr, and only 0.4 to 0.6 of the four highest measured constants, those of Nb₂O₅, SrTa₂O₆, LaLuO₃ and a bismuth borate.", "electronic_dielectric_constant": 2.44, "static_dielectric_constant": 6.31, "mean_born_charges_e": {"B": 2.16, "Ca": 2.35, "O": -1.65, "Si": 3.15}}, "notes_on_the_results": {"caution": ["In these cells, as last relaxed in r²SCAN+rVV10 by our DFT code, boron has only two neighbours within 2 Å at 6 of 80 sites. The learned potential's fast quench often leaves such atoms, which a real glass needn't have. In r²SCAN+rVV10, cells with them typically have a harmonic mode at 1,800 to 2,100 cm⁻¹, which cells without them lack."]}, "run_times": ["r²SCAN+rVV10 relaxation, perturbation theory with a field and Allen–Feldman sums in our DFT code, 6 runs (98 to 103 atoms): 399 to 524 s each on 16 vCPUs (AMD EPYC)."]}